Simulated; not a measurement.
{"formula": "KNa2AgCl4", "space_group": "Cmcm", "property": "orbital make-up of the electronic states", "method": {"name": "r²SCAN+rVV10, with Löwdin's projections of the states", "program": "our DFT code", "known_error": "In our tests on 61 crystals, our DFT code and VASP agreed within 0.05 eV on a centre and 1 point on a share nine times in ten, but another choice of orbitals often changes a share by 10 to 60% of itself, and typically moves a centre by 0.1 eV, or by 0.3 for an early metal's d and 0.7 for a metal's p."}, "notes": ["Our DFT code projects the states on free atoms' orbitals, made orthogonal by Löwdin's method, and our own script averages over energy, so counts and shares are approximate.", "A shell's centre is the mean energy of the middle 80% of its filled states, over all its element's atoms, and its marks are the means around their 10% and 90% points. Its count includes its share of the bonds, so a formally empty shell has one too.", "Energies are from the valence-band top, and states are counted down to −12 eV, or −17 for K 3p and Cl 3p. A shell may have gaps between its marks, so its centre is a mean and needn't be a level. Weight in a distant band can pull a mark far out, and the centre too.", "The shares of the highest filled and the lowest empty state are means over any states that are degenerate with them. Those within 0.3 eV can differ, since a flatter band nearby can outweigh that state.", "The remaining notes are on the crystal's structure and ground state.", "r²SCAN+rVV10 puts Cu's and Ag's filled d levels too high, so such a compound's gap is typically 1 to 2 eV too narrow, and can close."], "caution": "Some of these results are doubtful; see the notes after them.", "values": {"filled_shells": {"K 3p": {"electrons_per_atom": 6.0, "centre_eV": -12.09, "lower_mark_eV": -12.1, "upper_mark_eV": -12.0}, "Ag 4d": {"electrons_per_atom": 9.9, "centre_eV": -1.81, "lower_mark_eV": -3.4, "upper_mark_eV": -0.3}, "Cl 3p": {"electrons_per_atom": 5.7, "centre_eV": -1.91, "lower_mark_eV": -3.4, "upper_mark_eV": -0.6}}, "shares_within_0.3_eV_of_the_valence_band_top_percent": {"Cl 3p": 51, "Ag 4d": 47, "the rest": 2}, "shares_within_0.3_eV_of_the_conduction_band_bottom_percent": {"Cl 3p": 9, "the rest": 91}, "shares_of_the_highest_filled_state_percent": {"Cl 3p": 52, "Ag 4d": 47, "the rest": 1}, "shares_of_the_lowest_empty_state_percent": {"Cl 3p": 7, "the rest": 93}}, "structure": {"cell": {"a": 4.102, "b": 13.793, "c": 13.88}, "sites": [["K", "4c", 0, 0.1339, 0.25], ["Na", "8f", 0, 0.3753, 0.0487], ["Ag", "4c", 0, 0.8616, 0.25], ["Cl", "4a", 0, 0, 0], ["Cl", "4c", 0, 0.4686, 0.25], ["Cl", "8f", 0, 0.2593, 0.6116]], "relaxed_in": "r²SCAN+rVV10", "starting_structure": "a calculated one from the Alexandria database"}, "ground_state": {"method": "r²SCAN+rVV10", "program": "our DFT code", "energy_above_hull_meV_per_atom": 47, "magnetic_order": "none"}, "notes_on_the_results": {"notes": ["The highest energy at which K 3p holds most of the states is −12.03 eV, and the next band begins 8.15 eV above that.", "The rest of the states lies in shells that aren't named, such as most elements' outer s, or in no orbital, as between the atoms. At the conduction-band bottom it is so large that the named shells are a poor description. Most metals' empty p shells aren't projected on, so their neighbours' counts and shares take in part of that weight."]}, "run_times": {"this_property": ["Our DFT code, r²SCAN+rVV10 single point with density of states (16 atoms, 147 k-points, 784-point k-mesh for the density of states): 83 s on 16 vCPUs (Intel Xeon)."]}}